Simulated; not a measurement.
{"material": "amorphous SiO₂/largely crystalline HfO₂ with an oxide layer of 50% Be and 50% C, at 3.6×10¹⁴ cations/cm²", "family": "thinner and thicker dipole layers between amorphous silica and largely crystalline hafnia", "design": {"dopant": "Be", "codopant": "C", "share": 50, "cations": 4}, "added_cations_1e14_per_cm2": {"Be": 1.81, "C": 1.81}, "method": "Learned potentials made this structure. NEP89 quenched the two films, and PET-MAD relaxed them, and then, with every mass set to 25 u, melted the middle of the stack at 5000 K, held it at 3200 K for 4.5 ps, cooled it to 1400 K in 9 ps and then to 100 K, and relaxed it. r²SCAN at 500 eV (PAW, Γ point, dipole correction) then relaxed it for up to 12 steps, towards 0.12 eV/Å. Atoms tagged 0 stayed where the potentials put them, and those tagged 2 moved as one body. The undoped stacks' and crystalline oxides' values were calculated beforehand in the DFT code, with the same PAW files. A threshold shift is the vacuum step of a blank, which is the same stack with a layer of HfO₂, less this stack's. In trials with C alone, at eight cations a cell, no chain of bonds joined the silica to the hafnia in 12 of 16 cells. The shift of such a cell is that of two separate faces with the oxide between them, and not of a bonded gate stack. About half of the carbon was free CO₂. The blank's layer has as many cations as this one. What HSE06 adds to the blank is taken from a blank with eight. No cell was tested for whether bonds still join the silica to the hafnia.", "check_against_measurements": "At this dose the method failed its check. With La, Al and Y, mean shifts from the blank were 0.165 V off, where predicting no shift gives 0.166, though the three came out in the measured order. From the stack with no layer, which wasn't the check's zero, they were 0.05 V off. The measured values were interpolated or scaled from other doses, and the other elements and quantities are unchecked at this one. No measured shift was compared for Be. No measured shift was compared for C.", "limits": "There is no silicon channel, gate metal or fixed charge, and the layer was put at the interface by hand. The potentials have no explicit long-range electrostatics. PET-MAD's energies favour large dipoles more than r²SCAN's do, so it probably exaggerates differences between layers. The slab's free faces can set its gap. The melt's height is fixed by an assumed volume for each oxide, which the added thickness mostly repeats.", "note": "This is one small glass. Its step scatters from glass to glass by 0.6 to 1.2 V, depending on the layer, so only the mean of many is a prediction. A state's shares are as the DFT code divides it among the atoms, and another division would give other shares.", "zero_of_the_shifts": "The blank only adds HfO₂ to HfO₂, which should shift nothing, yet its vacuum step lies 0.21 ± 0.05 V from that of the stack with no layer, for an unknown cause. So the zero of these shifts is unsure by about that much, and those from the blank were mostly more negative than the measured ones. This layer's mean shift is negative from the blank and positive from the stack with no layer, so the calculation doesn't show which way it moves a threshold.", "threshold_shift_of_all_cells_V": {"mean": -0.078, "standard_error": 0.097, "cells": 120, "mean_from_the_stack_with_no_layer": 0.145}, "r2SCAN": {"vacuum_step_hafnia_less_silica_eV": -0.739, "slab_gap_eV": 3.969, "highest_filled_state_shares": {"O": 0.96, "Si": 0.0, "Hf": 0.04, "C": 0.0, "Be": 0.0}, "lowest_empty_state_shares": {"O": 0.39, "Si": 0.01, "Hf": 0.57, "C": 0.01, "Be": 0.03}, "threshold_shift_V": 0.062, "largest_force_left_eV_per_angstrom": 0.099, "dopants": {"Be": {"effective_coordination_number": 2.9, "oxygen_bond_angstrom": 1.561, "share_of_its_oxygens_on_Si": 0.33, "share_of_its_oxygens_on_Hf": 0.5}, "C": {"effective_coordination_number": 2.87, "oxygen_bond_angstrom": 1.275, "share_of_its_oxygens_on_Si": 0.17, "share_of_its_oxygens_on_Hf": 0.67}}, "Si_O_Si_bridges": 45, "oxygens_on_one_Si": 6, "O_O_bonds": 0}, "structure_from_the_learned_potentials": {"cell_angstrom": [10.5, 10.5, 28.0], "elements": "O Si O Si O O O O O O Si O Si O O O O Si O Si O O O Si O O Si O O O O Si Si Si O O Si O Si O O O O O O O Si Si Si O Si O Si Si O Si O O O O Si O Si Si O O O O O O Si O O Hf O O O O O O O Hf O O Hf O O Hf Hf Hf Hf O O O O O Hf O O O O O Hf O Hf Hf Hf O Hf O Hf Hf O O O Hf O Hf Hf O O O O Hf O O O O O O Hf O O Hf O O Hf O O Hf Hf O O O C C O O O O Be O O Be", "tags": "1000110001011011010110111001100111110001110011100010011110000100000001001121121222111222111222112121122121211221121121122122122221122211211222111111111111", "positions_angstrom": [[0.911, 2.976, 10.667], [8.499, 0.38, 6.586], [6.005, 5.307, 8.178], [9.253, 5.872, 7.121], [6.693, 0.801, 13.072], [7.098, 3.495, 9.836], [2.183, 1.842, 8.367], [8.112, 10.235, 8.029], [0.698, 2.908, 6.446], [6.229, 8.859, 9.173], [9.8, 2.844, 7.294], [8.69, 5.431, 10.554], [0.95, 1.806, 9.499], [5.594, 0.103, 7.56], [3.806, 6.079, 11.81], [8.694, 0.154, 11.389], [1.512, 9.627, 8.036], [6.632, 8.165, 10.548], [10.091, 1.973, 8.63], [9.154, 6.848, 9.968], [4.669, 4.335, 10.186], [7.318, 10.379, 5.574], [6.572, 0.734, 10.144], [5.157, 5.486, 11.233], [6.415, 9.187, 11.772], [7.854, 5.862, 6.289], [1.434, 7.113, 6.272], [0.222, 9.293, 12.317], [2.853, 8.11, 10.061], [1.994, 0.681, 6.006], [9.397, 4.352, 7.66], [0.232, 7.708, 12.079], [10.286, 0.174, 11.641], [0.069, 2.948, 12.096], [9.54, 7.087, 12.992], [3.758, 8.556, 12.654], [5.011, 2.874, 6.371], [5.503, 6.865, 6.071], [4.252, 7.87, 6.079], [8.218, 7.971, 10.584], [1.674, 7.142, 12.43], [0.723, 0.413, 10.317], [9.069, 6.907, 8.385], [4.816, 9.271, 5.363], [0.092, 7.255, 10.528], [5.918, 6.741, 10.608], [7.868, 4.174, 11.064], [2.5, 8.381, 8.427], [2.096, 2.129, 6.762], [8.59, 2.023, 6.564], [3.043, 7.55, 11.638], [5.71, 4.23, 5.79], [5.738, 3.947, 9.054], [9.34, 6.305, 14.37], [8.449, 4.911, 13.924], [7.093, 0.173, 11.632], [8.938, 3.233, 11.802], [1.685, 7.072, 7.891], [0.053, 6.23, 6.153], [9.991, 10.393, 6.28], [1.025, 9.971, 6.505], [6.495, 4.698, 12.021], [6.66, 10.376, 8.742], [6.28, 5.552, 6.577], [3.852, 8.416, 7.546], [5.303, 1.534, 5.489], [3.381, 3.003, 6.337], [5.571, 2.79, 7.916], [1.128, 8.597, 5.677], [0.096, 1.412, 12.624], [5.718, 0.02, 5.937], [2.946, 6.941, 5.586], [1.243, 1.932, 15.557], [9.834, 3.36, 18.731], [6.464, 9.297, 20.817], [8.318, 10.249, 19.035], [2.77, 7.017, 17.994], [6.461, 4.05, 20.818], [1.331, 9.82, 18.969], [8.214, 3.724, 22.629], [8.213, 8.975, 22.63], [4.711, 5.164, 21.112], [1.11, 2.332, 18.345], [10.229, 10.286, 16.95], [8.78, 6.256, 17.366], [9.962, 9.298, 20.814], [1.22, 1.282, 22.577], [8.212, 10.413, 21.104], [0.566, 3.701, 15.3], [1.449, 0.702, 17.089], [5.506, 6.909, 15.892], [9.965, 1.323, 20.623], [4.714, 1.282, 22.576], [2.96, 4.051, 20.819], [4.588, 1.339, 15.567], [9.853, 4.365, 16.957], [4.714, 10.412, 21.105], [4.8, 10.157, 19.002], [1.211, 3.722, 22.637], [5.234, 8.07, 17.593], [9.085, 2.946, 14.901], [6.463, 6.574, 20.627], [2.962, 7.828, 22.209], [0.284, 5.927, 15.005], [2.962, 2.575, 22.204], [5.988, 0.086, 14.835], [9.963, 2.577, 22.205], [2.153, 4.606, 16.535], [3.293, 8.865, 18.466], [1.208, 8.975, 22.631], [1.212, 5.162, 21.112], [9.905, 9.099, 18.44], [6.869, 10.331, 16.511], [2.965, 1.328, 20.617], [8.369, 6.95, 15.466], [2.67, 3.828, 18.453], [4.708, 3.722, 22.633], [1.834, 6.604, 16.391], [6.592, 9.456, 18.276], [9.966, 4.047, 20.818], [8.206, 1.285, 22.574], [0.062, 7.342, 17.388], [1.219, 6.534, 22.581], [1.211, 10.414, 21.104], [8.335, 5.063, 19.005], [2.967, 6.578, 20.625], [2.961, 9.302, 20.822], [9.962, 6.574, 20.627], [8.214, 6.534, 22.582], [1.084, 4.79, 19.065], [6.543, 4.0, 18.398], [6.461, 1.324, 20.618], [4.714, 8.971, 22.63], [6.464, 7.826, 22.209], [8.089, 7.941, 18.152], [3.472, 7.139, 15.248], [9.963, 7.83, 22.206], [4.585, 4.443, 18.916], [6.678, 5.517, 17.041], [6.461, 2.576, 22.202], [8.214, 5.164, 21.109], [4.713, 6.531, 22.586], [2.79, 9.738, 16.81], [8.027, 2.651, 18.447], [8.185, 3.656, 14.451], [4.58, 2.064, 16.647], [3.49, 2.11, 17.33], [5.616, 2.701, 16.981], [5.758, 5.879, 14.28], [5.371, 8.717, 14.749], [4.027, 8.156, 14.083], [0.642, 3.859, 13.277], [6.965, 3.395, 14.35], [6.563, 4.822, 13.655]]}, "structure_after_r2SCAN": {"cell_angstrom": [10.5, 10.5, 28.0], "elements": "O Si O Si O O O O O O Si O Si O O O O Si O Si O O O Si O O Si O O O O Si Si Si O O Si O Si O O O O O O O Si Si Si O Si O Si Si O Si O O O O Si O Si Si O O O O O O Si O O Hf O O O O O O O Hf O O Hf O O Hf Hf Hf Hf O O O O O Hf O O O O O Hf O Hf Hf Hf O Hf O Hf Hf O O O Hf O Hf Hf O O O O Hf O O O O O O Hf O O Hf O O Hf O O Hf Hf O O O C C O O O O Be O O Be", "tags": "1000110001011011010110111001100111110001110011100010011110000100000001001121121222111222111222112121122121211221121121122122122221122211211222111111111111", "positions_angstrom": [[0.918, 3.09, 10.591], [8.499, 0.38, 6.586], [6.005, 5.307, 8.178], [9.253, 5.872, 7.121], [6.806, 1.071, 12.928], [7.129, 3.587, 9.835], [2.183, 1.842, 8.367], [8.112, 10.235, 8.029], [0.698, 2.908, 6.446], [6.152, 8.912, 9.225], [9.8, 2.844, 7.294], [8.74, 5.546, 10.594], [0.964, 1.868, 9.489], [5.594, 0.103, 7.56], [3.84, 6.126, 11.823], [8.812, 0.238, 11.379], [1.512, 9.627, 8.036], [6.64, 8.256, 10.592], [10.091, 1.973, 8.63], [9.18, 6.955, 9.961], [4.703, 4.379, 10.204], [7.318, 10.379, 5.574], [6.658, 0.802, 10.091], [5.196, 5.541, 11.247], [6.528, 9.32, 11.798], [7.854, 5.862, 6.289], [1.434, 7.113, 6.272], [0.379, 9.448, 12.342], [2.89, 8.123, 10.02], [1.994, 0.681, 6.006], [9.397, 4.352, 7.66], [0.318, 7.886, 11.973], [10.392, 0.318, 11.673], [0.111, 3.112, 12.041], [9.547, 7.282, 12.77], [3.848, 8.694, 12.482], [5.011, 2.874, 6.371], [5.503, 6.865, 6.071], [4.252, 7.87, 6.079], [8.221, 8.09, 10.497], [1.718, 7.24, 12.347], [0.812, 0.503, 10.338], [9.069, 6.907, 8.385], [4.816, 9.271, 5.363], [0.127, 7.472, 10.418], [5.953, 6.82, 10.666], [7.898, 4.277, 11.063], [2.5, 8.381, 8.427], [2.096, 2.129, 6.762], [8.59, 2.023, 6.564], [3.108, 7.604, 11.592], [5.71, 4.23, 5.79], [5.738, 3.947, 9.054], [9.435, 6.628, 14.216], [8.57, 5.191, 13.908], [7.209, 0.298, 11.575], [8.967, 3.332, 11.79], [1.685, 7.072, 7.891], [0.053, 6.23, 6.153], [9.991, 10.393, 6.28], [1.025, 9.971, 6.505], [6.536, 4.778, 12.04], [6.66, 10.376, 8.742], [6.28, 5.552, 6.577], [3.852, 8.416, 7.546], [5.303, 1.534, 5.489], [3.381, 3.003, 6.337], [5.571, 2.79, 7.916], [1.128, 8.597, 5.677], [0.181, 1.591, 12.618], [5.718, 0.02, 5.937], [2.946, 6.941, 5.586], [1.541, 2.426, 15.308], [10.104, 3.936, 18.547], [6.734, 10.049, 20.543], [8.574, 10.853, 18.765], [2.983, 7.578, 17.749], [6.731, 4.802, 20.545], [1.588, 10.443, 18.722], [8.484, 4.476, 22.356], [8.483, 9.727, 22.356], [4.981, 5.916, 20.838], [1.334, 2.894, 18.088], [10.512, 10.797, 16.681], [8.983, 6.813, 17.154], [10.232, 10.05, 20.54], [1.49, 2.034, 22.303], [8.482, 11.165, 20.83], [0.772, 4.155, 15.133], [1.725, 1.23, 16.855], [5.62, 7.32, 15.761], [10.235, 2.075, 20.349], [4.984, 2.034, 22.302], [3.23, 4.803, 20.545], [4.824, 1.825, 15.442], [10.084, 4.912, 16.75], [4.984, 11.164, 20.831], [5.056, 10.76, 18.736], [1.48, 4.474, 22.363], [5.462, 8.559, 17.447], [9.292, 3.259, 14.878], [6.733, 7.326, 20.354], [3.232, 8.58, 21.935], [0.426, 6.36, 14.791], [3.232, 3.327, 21.93], [6.116, 0.457, 14.712], [10.233, 3.329, 21.931], [2.389, 5.073, 16.323], [3.559, 9.412, 18.247], [1.478, 9.727, 22.357], [1.482, 5.914, 20.838], [10.158, 9.678, 18.205], [7.117, 10.72, 16.288], [3.235, 2.08, 20.343], [8.491, 7.401, 15.246], [2.924, 4.356, 18.252], [4.978, 4.474, 22.359], [1.975, 7.048, 16.236], [6.848, 9.96, 18.114], [10.236, 4.799, 20.544], [8.475, 2.037, 22.3], [0.26, 7.895, 17.159], [1.489, 7.286, 22.307], [1.481, 11.166, 20.83], [8.584, 5.653, 18.78], [3.237, 7.33, 20.351], [3.231, 10.054, 20.548], [10.232, 7.326, 20.353], [8.484, 7.286, 22.309], [1.361, 5.4, 18.802], [6.794, 4.518, 18.232], [6.731, 2.076, 20.344], [4.984, 9.724, 22.356], [6.733, 8.578, 21.935], [8.343, 8.491, 17.973], [3.598, 7.542, 15.08], [10.233, 8.582, 21.932], [4.834, 5.022, 18.656], [6.901, 6.022, 16.883], [6.73, 3.329, 21.928], [8.484, 5.916, 20.836], [4.983, 7.283, 22.313], [3.083, 10.277, 16.584], [8.321, 3.222, 18.257], [8.359, 3.943, 14.456], [4.833, 2.538, 16.526], [3.728, 2.621, 17.184], [5.882, 3.123, 16.898], [5.858, 6.132, 14.244], [5.496, 9.082, 14.584], [4.16, 8.491, 13.933], [0.692, 4.153, 13.101], [7.138, 3.647, 14.39], [6.636, 5.02, 13.676]]}, "run_times": ["melt and quench of 2 cells with the learned potential PET-MAD, 64 runs (154 atoms): 2,190 to 4,213 s each on 4 vCPUs (AMD EPYC, Intel Xeon).", "r²SCAN relaxation, 121 runs (154 atoms): 111 to 4,008 s each on 16 vCPUs (AMD EPYC, Intel Xeon).", "HSE06 single point, 4 runs (154 atoms): 328 to 388 s each on 16 vCPUs (AMD EPYC)."]}